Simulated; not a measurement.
{"formula": "SrYON", "space_group": "Pbcm", "property": "effective masses", "method": {"name": "r²SCAN without spin–orbit coupling or phonons, as the bare bands' conductivity masses, averaged over each edge's carriers at 300 K", "program": "The DFT code and BoltzTraP2 26.3.1", "known_error": "In our tests against HSE06 with spin–orbit coupling, r²SCAN's mean masses were 8% off for the electrons of 12 semiconductors and 13% off for the holes of nine, which were mostly too light."}, "notes": ["A carrier's mass is the harmonic mean over directions.", "The distance to the next band is the least at one k-point, among the states within 0.1 eV of the edge.", "The remaining notes are on the crystal's structure and ground state.", "The gap in r²SCAN is typically 20 to 30% too narrow, by our tests."], "values": {"electron_mass_mₑ": 0.44, "electron_masses_by_direction_mₑ": {"along b": 0.35, "along a": 0.46, "along c": 0.56}, "electron_density_of_states_mass_mₑ": 0.44, "effective_density_of_conduction_states_at_300_K_per_cm3": 7.3e+18, "conduction_bottom_at": "Γ", "distance_to_the_next_conduction_band_eV": 0.14, "hole_mass_mₑ": 0.55, "hole_masses_by_direction_mₑ": {"along c": 0.22, "along b": 1.1, "along a": 28}, "hole_density_of_states_mass_mₑ": 1.3, "effective_density_of_valence_states_at_300_K_per_cm3": 3.7e+19, "valence_top_at": "Γ", "distance_to_the_next_valence_band_eV": 0.19}, "structure": {"cell": {"a": 8.263, "b": 7.207, "c": 5.001}, "sites": [["Sr", "4d", 0.131, 0.0858, 0.25], ["Y", "4d", 0.3831, 0.5877, 0.25], ["O", "4d", 0.1419, 0.434, 0.25], ["N", "4d", 0.3904, 0.9058, 0.25]], "relaxed_in": "r²SCAN", "starting_structure": "a calculated one from the Open Quantum Materials Database"}, "ground_state": {"method": "r²SCAN", "program": "dft", "energy_above_hull_meV_per_atom": 128, "magnetic_order": "none"}, "run_times": {"this_property": ["r²SCAN single point with band energies, 6 runs (16 atoms, 36 k-points): from 8 s (bands at 45 k-points) to 21 s (bands at 320 k-points) on 16 vCPUs (AMD EPYC), summing to 78 s.", "BoltzTraP2, band interpolation and Boltzmann transport (16 atoms, 6 bands, 605 irreducible k-points): 31 s on 4 vCPUs (AMD EPYC).", "Together these used 23 vCPU-minutes."]}}